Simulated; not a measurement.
{"formula": "ScRh2Sb", "space_group": "Fm-3m", "property": "relaxed structure and formation energy", "method": {"name": "r²SCAN", "program": "dft", "known_error": "On compounds other than oxides and halides in our tests, it missed measured formation enthalpies by 0.06 eV per atom and volumes by 1.6% on average. Its competing phases and elements may have used any of our builds. Put on one zero, their energies agreed within 0.13 meV per atom in nine of ten, but about one magnetic run in fifty ended in another state."}, "notes": ["A learned potential took the relaxation's first steps, and DFT finished it. No distortion of lower symmetry was looked for, except any that an order of spins or orbitals brings, so the crystal may be unstable against one.", "The values with spin–orbit coupling rest on a further run, with no atom moved. All the others leave it out.", "The hull is built from a list of measured and predicted phases of these elements, in the same method. Most of those were relaxed by a learned potential and then loosely by DFT, which in a few left the potential's cell as it was.", "In our tests the cohesive energies of 22 transition metals missed by 0.4 eV per atom on average, and a compound carries its elements' errors in proportion.", "The states at the Fermi level are averaged over about 0.1 eV.", "The formation energy is relative to hcp Sc (ferromagnetic in r²SCAN, unlike the real metal; the moments lower that metal by about 40 meV per Sc atom), fcc Rh and rhombohedral Sb.", "The relaxed crystal is itself among the listed phases, one from the Materials Project."], "structure": {"cell": {"a": 6.417}, "sites": [["Sc", "4a", 0, 0, 0], ["Rh", "8c", 0.25, 0.25, 0.25], ["Sb", "4b", 0.5, 0.5, 0.5]], "relaxed_in": "r²SCAN", "before_relaxation": {"source": "a calculated one from the Alexandria database", "space_group": "Fm-3m", "cell": {"a": 6.463}, "sites": [["Sc", "4a", 0, 0, 0], ["Rh", "8c", 0.25, 0.25, 0.25], ["Sb", "4b", 0.5, 0.5, 0.5]]}}, "values": {"formation_energy_eV_per_atom": -0.824, "energy_above_hull_meV_per_atom": 66, "cohesive_energy_eV_per_atom": 5.19, "band_gap_eV": 0.0, "states_at_fermi_level_per_eV_per_atom": 0.92, "unenhanced_sommerfeld_coefficient_mJ_per_K2_per_mol_of_atoms": 2.17, "density_g_per_cm3": 9.36, "volume_Å3_per_atom": 16.52, "magnetic_order": "none", "formation_energy_with_spin_orbit_eV_per_atom": -0.818, "band_gap_with_spin_orbit_eV": 0.0, "states_at_fermi_level_with_spin_orbit_per_eV_per_atom": 0.92, "dimensions_of_bonding": 3, "is_polar": false, "nearest_neighbours_Å": {"Rh–Sb": 2.78, "Sc–Rh": 2.78}, "neighbours": {"Sc": "8 Rh at 2.78 Å and 6 Sb at 3.21 Å", "Rh": "4 Sc at 2.78 Å, 4 Sb at 2.78 Å and 6 Rh at 3.21 Å", "Sb": "8 Rh at 2.78 Å and 6 Sc at 3.21 Å"}, "lowest_mixture_of_other_formulas": [{"formula": "Sc2Rh5Sb", "space_group": "Pbam", "share_of_atoms": 0.5, "formation_energy_eV_per_atom": -0.864, "structure_is_from": "Alexandria"}, {"formula": "ScRhSb", "space_group": "F-43m", "share_of_atoms": 0.375, "formation_energy_eV_per_atom": -1.05, "structure_is_from": "OQMD"}, {"formula": "RhSb", "space_group": "Pnma", "share_of_atoms": 0.125, "formation_energy_eV_per_atom": -0.524, "structure_is_from": "the Materials Project"}], "energy_above_that_mixture_meV_per_atom": 66}, "notes_on_the_results": {"notes": ["Another structure of this formula, one from OQMD in space group I4/mmm, lies 41 meV per atom below the crystal. That structure has a formation energy of −0.865 eV per atom and 16.4 Å³ per atom, and is listed with 4 atoms in its primitive cell. On its own mesh of k-points, that structure's gap is zero in r²SCAN.", "No lower state came from starting with parallel or opposed spins. The first, coarse run had moments, which died in the relaxation."]}, "run_times": {"relaxation_and_ground_state": ["The learned potential PET-MAD, first guess at the structure, which DFT may not use (4 atoms): 11 s on 4 vCPUs (AMD EPYC).", "r²SCAN single point, 15 runs: from 5 s (4 atoms, 5×5×5 k-mesh, spin-polarised) to 25 s (8 atoms, 256 k-points, spin-polarised, light settings) on 4 vCPUs (Intel Xeon), summing to 3.0 min.", "r²SCAN relaxation, 3 runs (4 atoms, 4 steps): from 12 s (8×8×8 k-mesh, spin-polarised) to 15 s (15×15×15 k-mesh) on 4 vCPUs (Intel Xeon), summing to 41 s.", "r²SCAN single point with band energies (4 atoms, 9×9×9 k-mesh, bands at 132 k-points): 8 s on 4 vCPUs (Intel Xeon).", "r²SCAN single point with density of states (4 atoms, 13×13×13 k-mesh): 11 s on 4 vCPUs (Intel Xeon).", "r²SCAN+SOC single point with density of states (4 atoms, 13×13×13 k-mesh): 17 s on 16 vCPUs (Intel Xeon).", "Together these used 21 vCPU-minutes."]}}